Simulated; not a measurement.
{"title": "A matched pair for the selective deposition of Ru: RuCpEt(CO)₂, with AcOH as the inhibitor, on Ru(0001) and on SiO₂", "precursor": "RuCpEt(CO)₂ [dicarbonyl(cyclopentadienyl)(ethyl)ruthenium]", "inhibitor": "AcOH [acetic acid]", "co-reactant": "H₂ [hydrogen]", "series": ["Selective deposition: each precursor, after AcOH [acetic acid], on two surfaces. The first is bare Ru(0001), and the second is amorphous SiO₂ with 4.1 OH per nm²", "Selective deposition: RuCpEt(CO)₂ [dicarbonyl(cyclopentadienyl)(ethyl)ruthenium], after each inhibitor, on two surfaces. The first is bare Ru(0001), and the second is amorphous SiO₂ with 4.1 OH per nm²"], "method": "Plane-wave PAW DFT, on periodic slabs. Learned potentials quenched any glass and proposed the poses and paths, and r²SCAN+rVV10 refined the lowest, so it gives the structures, bond lengths and charges. The other functionals' energies are single points on those structures, with hybrids only where the slab has a gap. A lower pose or path may exist, and only a few sorts of first reaction were searched. On a layer those were up to three sorts at what is left of the surface, and one attack on the inhibitor.", "known_errors": "Such calculations failed our test of whether they predict a measured selectivity. A kinetic rule, which we fixed beforehand, turned their energies into a call of growth on one surface, on the other, or with no selectivity. It was right for 22 of 50 published cases (44%), where always saying “no selectivity” is right for 25. Of the 25 selective cases it got 6 and had 3 backwards, and it called 9 of the other 25 selective. Where all the functionals agreed it was right for 19 of 38. On 24 further cases it got 11, as does that same guess. This tests the slabs, the energies and that rule together, and says nothing of any one energy's accuracy. The simpler comparisons of rates that are given here weren't tested themselves, and neither they nor the methods' agreement should be read as a forecast of whether or where a film grows. Each surface is one small, ideal patch, which is taken to stay as it is. A rate is that of the most reactive site that was found, however scarce, so a face with few such sites can seem as reactive as one with many. Steps, grain boundaries, dirt, later reactions, the precursor's decomposition in the gas and the growth of nuclei are left out, so a ratio of first steps' rates isn't a film's selectivity. This method's transition states missed our check against measurements: r²SCAN+rVV10 put 18 of 19, mostly of small molecules on silicon and metals, lower against the gas than experiments do, and was off by 0.38 eV on average (76% of their mean size, or 3.7 decades in a rate at 250 °C), and rev-vdW-DF2 by 0.30 eV (59%). A second check judged r²SCAN+rVV10's mean errors by pass marks that we fixed beforehand. Its measurements are mostly of small molecules, and its desorptions mostly of weakly bound ones, near 200 K. The 55 free-energy barriers to desorption from metals were 22% off, mostly too high, which passes, but is no better than guessing one value for all (rev-vdW-DF2 was 30% off, mostly too low, and misses). Without Au and Ag r²SCAN+rVV10's error is 32%, which would miss. The 31 on bare oxides and graphite were 18% off, which passes (rev-vdW-DF2 was 29% off, and misses). The 20 prefactors of desorption were 1.5 decades off, mostly too high, which only just passes, but is no better than guessing one value for all. The 16 free-energy barriers to a first reaction on metals were 26% off, mostly too low, which misses (rev-vdW-DF2 was 26% off, mostly too low, and misses). The 14 free-energy barriers to a layer's decomposition on metals were 51% off, mostly too high, which misses, and is no better than guessing one value for all (rev-vdW-DF2 was 50% off, and misses). The worst was four times too high, in a perfect layer that left its fragments no free site, and 3 more layers gave no value. The 10 chances that a precursor reacts at a collision were 4.2 decades off, too high in 8, which misses, and is no better than guessing one value for all (rev-vdW-DF2 was 4.0 decades off, too high in 8, and misses). About half of those references are our estimates from the dose that saturates a face, whereas the calculation is for its best site. The 12 chances that H₂ or CH₄ reacts at a collision with a metal were 1.6 decades off, too high in 12, which passes (rev-vdW-DF2 was 1.0 decades off, too high in 10, and passes). The 43 full layers' densities were 27% off, which misses. On metals the outcome was right for 42 of 43 molecules that react on heating, and 18 of 27 that leave whole, which misses. Another 5 of its slowest cases hadn't ended. No rate was checked for a precursor of Mo, Ru or Hf, on a native oxide, or for any precursor on a layer. The SiO₂ slab isn't in its lowest form. The values here count from the slab as it was prepared, unless they say otherwise.", "definitions": "Energies are electronic ones, in eV, with no zero-point term. A binding energy, a top and a reaction energy count from the surface and the molecule apart, and are negative where they lie lower. A reaction's top is its highest saddle, or what stands in for one, and its products may lie higher still. Its barrier is that top above the whole molecule's bound state, as it's given. No barrier was searched between that state and the gas or a path's start, so the desorption barrier is taken as the binding's size. A reaction's values are those of the site where its path was followed, and its product may lie lower at another. A table of the fastest reaction's rates takes each method's own fastest at each temperature. But on a layer each reaction's way in from the gas was followed too, and gives the top where it's the harder step. A layer's loss counts from the intact layer, with any co-reactant apart. It's that of one of the better-held molecules, so a weaker one may go sooner, and the last ones later. A method that has no value for it is given r²SCAN+rVV10's in the fates. Those and the uptakes are a freshly dosed layer's, before any co-reactant. A star marks what is bound to the surface, and ·H a molecule or ligand that has taken up a hydrogen.", "rates": {"about": "Rates are by transition-state theory, from each named method's energies on r²SCAN+rVV10's structures, with a value for each temperature. The spread is the range of the methods' logarithms. rev-vdW-DF2 and optB88-vdW are close kin, so their agreement shows little. Gases are ideal, with their translation, rigid rotation, symmetry number and spin. Calculated vibrations are r²SCAN+rVV10's harmonic ones, of the whole molecule and of the surface's light atoms that it engages. A small imaginary one counts as real, and any under 50 cm⁻¹ is raised to that. Estimated vibrations come from a rule of ours, which turns a gas's rigid motions into soft vibrations and is fitted to calculated ones, so their prefactors are only typical ones. On 919 calculated states, most of them outside that fit, it misses the free energy's thermal part by 12% on average (about 13-fold in a rate at 280 °C), and by far more with bulky ligands, so it's shifted to match a like calculated state where there is one. For a bulky precursor that is bonded or reacting on an insulator's layer, that shift instead comes from fits of ours to how tightly its structure is held, made on about 4,000 calculated states. With each face left out in turn, they miss those states' thermal part by 5% on average (about threefold in a rate at 250 °C). They're less sure in the most crowded states, and at a top that is no saddle. On a conductor's layer the same fits are used, and are less sure, since they were made on insulators. They're corrected there by half of their mean miss on the clean face, for that precursor or else for others. Every site is taken to cover 0.2 nm², to match the calculated one, to ignore its neighbours and to trap each molecule that strikes it while it's empty. Desorption follows from that by detailed balance. “At once” marks a constant over kT/h, about 10¹³ s⁻¹, where this theory fails and no spread is given. A reaction's rate is how fast an unreacted site is converted for good, if that were its only reaction. A product can fall back until its by-product leaves, or until a further step uses it up, which is assumed to take a second. Only the time that a site spends unreacted is counted, so a rate can exceed that step's. A layer's group that leaves as a molecule counts as lost only once it's in the gas. An H atom that splits off an arriving molecule on a metal is assumed not to return. The rate includes the wait for a molecule, so it can't exceed the collisions, and methods that all reach that limit may still differ on the barrier. Tunnelling, other conformers and a weakly bound molecule's free gliding are left out, so the spread isn't the whole error. These are single steps on an ideal face, and not rates of growth.", "celsius": [150, 250, 350], "pressures_Pa": {"precursor": 10, "inhibitor": 100, "co-reactant": 100}}, "surfaces": {"Ru(0001)": {"is": "bare Ru(0001)", "work_function_eV": {"r²SCAN+rVV10": 5.15}}, "SiO₂": {"is": "amorphous SiO₂ with 4.1 OH per nm²", "note": "This is one patch of 1.5 nm² of one glass, whose sites differ from each other and from other patches'. It has strained small rings, and hollows about 5 Å deep.", "slab's_band_edges_from_the_vacuum_eV": {"r²SCAN+rVV10": {"highest_filled": -8.15, "lowest_empty": -1.93}, "HSE06-D3(BJ)": {"highest_filled": -9.09, "lowest_empty": -1.75}}}}, "precursor_on_the_clean_surfaces": {"Ru(0001)": {"cell": "1.01 nm², 64 atoms before the gas, 3×3 k-points and 540 eV", "whole_molecule": {"held_by": "5 bonds between its C and the face's Ru, 2 bonds between its O and the face's Ru and 3 bonds between its Ru and the face's Ru", "shortest_distances_Å": {"its C to the face's Ru": 2.04, "its O to the face's Ru": 2.13, "its Ru to the face's Ru": 2.79}, "its_most_stretched_bond": "C–O, by 9%", "bader_charge_of_the_bound_molecule_e": -0.93, "binding_energy_eV": {"r²SCAN+rVV10": -3.23, "rev-vdW-DF2": -2.72, "optB88-vdW": -2.55, "spread": "0.68 eV (21%)"}, "vibrations": "calculated", "desorption": {"log10_prefactor_per_second_at_250_C": 19.8, "log10_rate_constant_per_second": {"r²SCAN+rVV10": [-18.4, -11.1, -6.1], "rev-vdW-DF2": [-12.3, -6.1, -2.0], "optB88-vdW": [-10.3, -4.5, -0.6], "spread": [8.1, 6.6, 5.5]}}}, "fastest_reaction_by_r²SCAN+rVV10_at_250_C": {"equation": "RuCpEt(CO)₂ → C₉H₉O₂Ru* + H*, by C–H scission", "doubts": ["Some of these results are doubtful; see the notes after them."], "sort": "scission of one of its C–H bonds", "lengths_at_its_top_Å": {"C–H, parting": 1.43}, "bader_charge_of_the_gas's_atoms_at_its_end_e": -1.42, "barrier_eV": {"r²SCAN+rVV10": 0.19, "rev-vdW-DF2": 0.19, "optB88-vdW": 0.32, "spread": "0.13 eV (68%)"}, "top_eV": {"r²SCAN+rVV10": -3.04, "rev-vdW-DF2": -2.52, "optB88-vdW": -2.23, "spread": "0.81 eV (27%)"}, "reaction_energy_eV": {"r²SCAN+rVV10": -3.64, "rev-vdW-DF2": -3.07, "optB88-vdW": -2.77, "spread": "0.87 eV (24%)"}, "vibrations": "calculated and estimated", "log10_prefactor_per_second_at_250_C": 12.9, "notes_on_the_results": {"doubts": ["Another proposed path, which might be lower, came to nothing in DFT."]}}, "log10_rate_of_the_fastest_reaction_per_site_per_second": {"r²SCAN+rVV10": [4.2, 4.2, 4.1], "rev-vdW-DF2": [4.2, 4.2, 4.1], "optB88-vdW": [4.2, 4.2, 4.1], "spread": [0.0, 0.0, 0.0]}, "other_reactions": [{"equation": "RuCpEt(CO)₂ → Ru(C₅H₅)Et(CO)* + CO*", "doubts": ["Some of these results are doubtful; see the notes after them."], "r²SCAN+rVV10": {"reaction_energy_eV": -3.89}, "notes_on_the_results": {"doubts": ["Its reaction energy is that of a lower form of the product, to which no way was calculated."]}}]}, "SiO₂": {"cell": "1.45 nm², 101 atoms before the gas, 1×1 k-points and 540 eV", "doubts": ["Some of these results are doubtful; see the notes after them."], "whole_molecule": {"held_by": "2 hydrogen bonds between its O and the face's H", "shortest_distances_Å": {"its O to the face's H": 1.78}, "bader_charge_of_the_bound_molecule_e": 0.03, "binding_energy_eV": {"r²SCAN+rVV10": -1.08, "rev-vdW-DF2": -0.96, "optB88-vdW": -1.32, "HSE06-D3(BJ)": -1.16, "ωB97M-V": -1.03, "spread": "0.36 eV (33%)"}, "vibrations": "calculated", "desorption": {"log10_prefactor_per_second_at_250_C": 19.2, "log10_rate_constant_per_second": {"r²SCAN+rVV10": [7.8, 10.0, 11.4], "rev-vdW-DF2": [9.1, 11.1, 12.4], "optB88-vdW": [4.9, 7.6, 9.5], "HSE06-D3(BJ)": [6.8, 9.2, 10.8], "ωB97M-V": [8.3, 10.4, 11.8], "spread": [4.2, 3.5, 2.9]}}}, "fastest_reaction_by_r²SCAN+rVV10_at_250_C": {"equation": "O–H* + RuCpEt(CO)₂ → O–Ru(C₅H₅)(CO)₂* + C₂H₆", "doubts": ["Its top is the highest structure on the lowest way through all that DFT's search calculated, and may be no true saddle.", "Some of these results are doubtful; see the notes after them."], "sort": "exchange of its Et with the face's O–H", "lengths_at_its_top_Å": {"O–H, parting": 1.42, "Ru–C, parting": 2.34, "H–C, forming": 1.39, "Ru–O, forming": 3.1}, "barrier_eV": {"r²SCAN+rVV10": 1.19, "rev-vdW-DF2": 1.11, "optB88-vdW": 1.16, "HSE06-D3(BJ)": 1.22, "ωB97M-V": 1.09, "spread": "0.13 eV (11%)"}, "top_eV": {"r²SCAN+rVV10": 0.11, "rev-vdW-DF2": 0.14, "optB88-vdW": -0.16, "HSE06-D3(BJ)": 0.06, "ωB97M-V": 0.06, "spread": "0.30 eV (273%)"}, "reaction_energy_with_the_by_product_in_the_gas_eV": {"r²SCAN+rVV10": -1.17, "rev-vdW-DF2": -1.12, "optB88-vdW": -1.42, "HSE06-D3(BJ)": -1.27, "ωB97M-V": -1.4, "spread": "0.30 eV (26%)"}, "desorption_barrier_of_the_by_product_eV": {"r²SCAN+rVV10": 0.19, "rev-vdW-DF2": 0.16, "optB88-vdW": 0.24, "HSE06-D3(BJ)": 0.19, "ωB97M-V": 0.19, "spread": "0.08 eV (42%)"}, "vibrations": "calculated", "log10_prefactor_per_second_at_250_C": 14.1, "notes_on_the_results": {"doubts": ["An approximate top stands in for its transition state, so its rate is rough."]}}, "log10_rate_of_the_fastest_reaction_per_site_per_second": {"r²SCAN+rVV10": [-2.1, -2.0, -1.8], "rev-vdW-DF2": [-2.5, -2.2, -2.0], "optB88-vdW": [1.0, 0.6, 0.4], "HSE06-D3(BJ)": [-1.5, -1.5, -1.4], "ωB97M-V": [-1.5, -1.4, -1.4], "spread": [3.5, 2.8, 2.4]}, "other_reactions": [{"equation": "O–H* + RuCpEt(CO)₂ → O–RuEt(CO)₂* + CpH", "doubts": ["Some of these results are doubtful; see the notes after them."], "r²SCAN+rVV10": {"reaction_energy_with_the_by_product_in_the_gas_eV": 1.08, "the_same_with_the_product_settled_to_a_lower_form_which_the_rates_do_not_use_eV": 0.85}, "notes_on_the_results": {"doubts": ["Its rate has the by-product leave before the product takes its settled form, which has more bonds to the face. If the two go together, the reaction may last more readily than its rate says, by up to 2.1 decades in r²SCAN+rVV10 at 250 °C."]}}, {"equation": "RuCpEt(CO)₂ → Ru(C₅H₅)Et(CO)* + CO", "r²SCAN+rVV10": {"reaction_energy_with_the_by_product_in_the_gas_eV": 1.46, "the_same_with_the_product_settled_to_a_lower_form_which_the_rates_do_not_use_eV": 1.31}}], "notes_on_the_results": {"doubts": ["D3's coefficients for Ru switch near these structures, by a step of about 0.08 eV for each such atom, so HSE06-D3(BJ)'s values are less sure."]}}}, "inhibitor_on_the_clean_surfaces": {"Ru(0001)": {"cell": "1.01 nm², 64 atoms before the gas, 3×3 k-points and 540 eV", "whole_molecule": {"held_by": "1 bond between its O and the face's Ru", "shortest_distances_Å": {"its O to the face's Ru": 2.15}, "its_most_stretched_bond": "O–H, by 4%", "bader_charge_of_the_bound_molecule_e": -0.04, "binding_energy_eV": {"r²SCAN+rVV10": -1.11, "rev-vdW-DF2": -0.92, "optB88-vdW": -0.95, "spread": "0.19 eV (17%)"}, "vibrations": "calculated", "desorption": {"log10_prefactor_per_second_at_250_C": 16.7, "log10_rate_constant_per_second": {"r²SCAN+rVV10": [4.2, 6.6, 8.2], "rev-vdW-DF2": [6.4, 8.4, 9.7], "optB88-vdW": [6.1, 8.1, 9.5], "spread": [2.2, 1.8, 1.5]}}}, "fastest_reaction_by_r²SCAN+rVV10_at_250_C": {"equation": "AcOH → OAc* + H*, by O–H scission", "doubts": ["Some of these results are doubtful; see the notes after them."], "sort": "scission of its O–H bond", "lengths_at_its_top_Å": {"O–H, parting": 1.25}, "bader_charge_of_the_gas's_atoms_at_its_end_e": -0.89, "barrier_eV": {"r²SCAN+rVV10": 0.39, "rev-vdW-DF2": 0.41, "optB88-vdW": 0.44, "spread": "0.05 eV (13%)"}, "top_eV": {"r²SCAN+rVV10": -0.72, "rev-vdW-DF2": -0.51, "optB88-vdW": -0.51, "spread": "0.21 eV (29%)"}, "reaction_energy_eV": {"r²SCAN+rVV10": -2.26, "rev-vdW-DF2": -1.93, "optB88-vdW": -1.94, "spread": "0.33 eV (15%)"}, "vibrations": "calculated and estimated", "log10_prefactor_per_second_at_250_C": 12.8, "notes_on_the_results": {"doubts": ["Its reaction energy is that of a lower form of the product, to which no way was calculated."]}}, "log10_rate_of_the_fastest_reaction_per_site_per_second": {"r²SCAN+rVV10": [5.5, 5.5, 5.4], "rev-vdW-DF2": [5.5, 5.5, 5.4], "optB88-vdW": [5.5, 5.5, 5.4], "spread": [0.0, 0.0, 0.0]}, "other_reactions": [{"equation": "AcOH → C₂H₃O₂* + H*, by C–H scission", "doubts": ["Some of these results are doubtful; see the notes after them."], "r²SCAN+rVV10": {"reaction_energy_eV": -1.68}, "notes_on_the_results": {"doubts": ["Its reaction energy is that of a lower form of the product, to which no way was calculated."]}}]}, "SiO₂": {"cell": "1.45 nm², 101 atoms before the gas, 1×1 k-points and 540 eV", "whole_molecule": {"held_by": "2 hydrogen bonds between its O and the face's H and 1 hydrogen bond between its H and the face's O", "shortest_distances_Å": {"its O to the face's H": 1.74, "its H to the face's O": 1.82}, "bader_charge_of_the_bound_molecule_e": 0.03, "binding_energy_eV": {"r²SCAN+rVV10": -1.1, "rev-vdW-DF2": -1.05, "optB88-vdW": -1.18, "HSE06-D3(BJ)": -1.12, "ωB97M-V": -1.06, "spread": "0.13 eV (12%)"}, "vibrations": "calculated", "desorption": {"log10_prefactor_per_second_at_250_C": 17.8, "log10_rate_constant_per_second": {"r²SCAN+rVV10": [5.9, 8.2, 9.7], "rev-vdW-DF2": [6.5, 8.7, 10.1], "optB88-vdW": [4.9, 7.4, 9.0], "HSE06-D3(BJ)": [5.7, 8.0, 9.6], "ωB97M-V": [6.4, 8.6, 10.0], "spread": [1.6, 1.3, 1.1]}}}, "fastest_reaction_by_r²SCAN+rVV10_at_250_C": {"equation": "OH* + AcOH → OAc* + H₂O", "sort": "condensation of its O–H with the face's O–H group", "lengths_at_its_top_Å": {"O–H, parting": 1.17, "Si–O, parting": 1.78, "H–O, forming": 1.22, "Si–O, forming": 1.84}, "barrier_eV": {"r²SCAN+rVV10": 1.08, "rev-vdW-DF2": 1.09, "optB88-vdW": 1.15, "HSE06-D3(BJ)": 1.16, "ωB97M-V": 1.15, "spread": "0.08 eV (7%)"}, "top_eV": {"r²SCAN+rVV10": -0.02, "rev-vdW-DF2": 0.04, "optB88-vdW": -0.04, "HSE06-D3(BJ)": 0.04, "ωB97M-V": 0.09, "spread": "0.13 eV"}, "reaction_energy_with_the_by_product_in_the_gas_eV": {"r²SCAN+rVV10": 0.02, "rev-vdW-DF2": 0.08, "optB88-vdW": -0.01, "HSE06-D3(BJ)": 0.03, "ωB97M-V": -0.02, "spread": "0.10 eV"}, "the_same_with_the_product_settled_to_a_lower_form_which_the_rates_do_not_use_eV": {"r²SCAN+rVV10": -0.14, "rev-vdW-DF2": -0.14, "optB88-vdW": -0.2, "HSE06-D3(BJ)": -0.17, "ωB97M-V": -0.16, "spread": "0.06 eV (43%)"}, "desorption_barrier_of_the_by_product_eV": {"r²SCAN+rVV10": 0.55, "rev-vdW-DF2": 0.53, "optB88-vdW": 0.59, "HSE06-D3(BJ)": 0.54, "ωB97M-V": 0.48, "spread": "0.11 eV (20%)"}, "vibrations": "calculated", "log10_prefactor_per_second_at_250_C": 12.2}, "log10_rate_of_the_fastest_reaction_per_site_per_second": {"r²SCAN+rVV10": [-0.1, 0.0, 0.0], "rev-vdW-DF2": [-0.7, -0.6, -0.6], "optB88-vdW": [-0.5, 0.1, 0.1], "HSE06-D3(BJ)": [-0.9, -0.6, -0.6], "ωB97M-V": [-1.3, -1.1, -0.9], "spread": [1.2, 1.2, 1.0]}, "other_reactions": [{"equation": "AcOH → OAc* + H*, by O–H scission, opening one of the face's Si–O bonds", "doubts": ["Its top is the highest structure on the lowest way through all that DFT's search calculated, and may be no true saddle.", "Some of these results are doubtful; see the notes after them."], "r²SCAN+rVV10": {"reaction_energy_eV": -0.92}, "notes_on_the_results": {"doubts": ["At 250 °C its product mostly falls back.", "Its top has no imaginary vibration among the atoms that were moved, so it's very flat, or needs more of the face to move."]}}]}}, "inhibitor_layers": {"Ru(0001)": {"form": "a layer of C₂H₃O₂ from AcOH, held by O–Ru bonds (AcOH → C₂H₃O₂* + ½ H₂)", "molecules_in_the_cell": 12, "molecules_per_nm2": 7.6, "height_Å": 4.6, "bonds_to_the_face": {"O–Ru": {"for_each_molecule": 2.0, "mean_Å": 2.08}}, "share_of_the_face_hidden_from_above": 0.99, "widest_opening_from_above_Å": 0.4, "widest_opening_with_one_missing_Å": 2.1, "energy_of_adding_the_first_eV": {"r²SCAN+rVV10": -1.55, "rev-vdW-DF2": -1.35, "optB88-vdW": -1.44, "spread": "0.20 eV (13%)"}, "loss_by_heat": {"equation": "C₂H₃O₂* → C₂H₃O* + O*", "doubts": ["An acid's layer on a metal may also decompose by C–H scission, which wasn't searched, and so may go far sooner than this.", "Some of these results are doubtful; see the notes after them."], "top_eV": {"r²SCAN+rVV10": 2.78, "rev-vdW-DF2": 2.71, "optB88-vdW": 2.79, "spread": "0.08 eV (3%)"}, "reaction_energy_eV": {"r²SCAN+rVV10": 2.07, "rev-vdW-DF2": 2.01, "optB88-vdW": 2.04, "spread": "0.06 eV (3%)"}, "vibrations": "calculated and estimated", "log10_rate_of_crossing_its_top_per_molecule_per_second": {"r²SCAN+rVV10": [-19.1, -12.9, -8.7], "rev-vdW-DF2": [-18.3, -12.3, -8.2], "optB88-vdW": [-19.3, -13.0, -8.8], "spread": [1.0, 0.7, 0.6]}, "notes_on_the_results": {"doubts": ["By r²SCAN+rVV10 at 250 °C its product mostly falls back, so its rate of crossing is an upper limit on its decomposing by this path.", "In C₂H₃O₂* → C₂H₃O* + O* nothing was followed to the gas. Its products lie where the path ended, which may be far above their lowest places. So the molecule may decompose nearly as fast as it crosses that top."]}}, "loss_by_H₂": {"equation": "C₂H₃O₂* + H₂ → AcOH + H*", "doubts": ["Some of these results are doubtful; see the notes after them."], "reaction_energy_with_the_by_product_in_the_gas_eV": {"r²SCAN+rVV10": 1.78, "rev-vdW-DF2": 1.55, "optB88-vdW": 1.76, "spread": "0.23 eV (13%)"}, "vibrations": "calculated", "notes_on_the_results": {"doubts": ["This is of H₂'s binding. The face has rearranged under the bound molecule, in that 1 of its Ru–O bonds parted. The binding includes that, and no barrier to it was searched for."]}}}, "SiO₂": {"form": "a layer of C₂H₃O₂ from AcOH, held by O–Si bonds, in place of some of the face's OH (AcOH + OH* → C₂H₃O₂* + H₂O)", "molecules_in_the_cell": 5, "molecules_per_nm2": 3.4, "height_Å": 2.2, "bonds_to_the_face": {"O–Si": {"for_each_molecule": 1.0, "mean_Å": 1.65}}, "hydrogen_bonds": {"the face's O–H to its O": {"for_each_molecule": 0.2, "mean_Å": 1.73}}, "share_of_the_face_hidden_from_above": 0.6, "widest_opening_from_above_Å": 4.5, "widest_opening_with_one_missing_Å": 7.0, "face's_protons_left_in_the_cell": {"O–H": 1}, "energy_of_adding_the_first_eV": {"r²SCAN+rVV10": -0.14, "rev-vdW-DF2": -0.14, "optB88-vdW": -0.2, "HSE06-D3(BJ)": -0.17, "ωB97M-V": -0.16, "spread": "0.06 eV (43%)"}, "loss_by_heat": {"equation": "C₂H₃O₂* + H* → AcOH", "doubts": ["Some of these results are doubtful; see the notes after them."], "top_eV": {"r²SCAN+rVV10": 1.04, "rev-vdW-DF2": 0.92, "optB88-vdW": 0.96, "HSE06-D3(BJ)": 1.13, "ωB97M-V": 1.04, "spread": "0.21 eV (20%)"}, "reaction_energy_with_the_by_product_in_the_gas_eV": {"r²SCAN+rVV10": 1.58, "rev-vdW-DF2": 1.35, "optB88-vdW": 1.54, "HSE06-D3(BJ)": 1.57, "ωB97M-V": 1.6, "spread": "0.25 eV (16%)"}, "vibrations": "calculated", "log10_rate_per_molecule_per_second": {"r²SCAN+rVV10": [0.2, 3.3, 5.2], "rev-vdW-DF2": [2.6, 4.8, 6.3], "optB88-vdW": [0.8, 3.9, 5.8], "HSE06-D3(BJ)": [0.0, 2.8, 4.6], "ωB97M-V": [0.0, 3.3, 5.2], "spread": [2.6, 2.0, 1.7]}, "notes_on_the_results": {"doubts": ["The step C₂H₃O₂* + H* → AcOH uses up a cell's 1 remaining acidic H, so by itself it can take at most 1 of its 5 molecules, and only thins the layer.", "The layer is crowded, in that its weakest molecule gains 0.3 eV less than a lone one in r²SCAN+rVV10. Any one molecule's loss can relieve that, so a fast loss may only thin the layer."]}}, "loss_by_H₂": {"equation": "C₂H₃O₂* + H₂ → AcOH + H*", "doubts": ["Some of these results are doubtful; see the notes after them."], "reaction_energy_with_the_by_product_in_the_gas_eV": {"r²SCAN+rVV10": 1.15, "rev-vdW-DF2": 1.04, "optB88-vdW": 1.22, "HSE06-D3(BJ)": 1.04, "ωB97M-V": 1.14, "spread": "0.18 eV (16%)"}, "vibrations": "calculated", "notes_on_the_results": {"doubts": ["The layer is crowded, in that its weakest molecule gains 0.3 eV less than a lone one in r²SCAN+rVV10. Any one molecule's loss can relieve that, so a fast loss may only thin the layer."]}}}}, "precursor_on_a_full_layer": {"Ru(0001)": {"cell": "1.57 nm², with 184 atoms in the slab and its layer, 2×2 k-points and a cutoff of 540 eV", "whole_molecule": {"held_by": "no bond or hydrogen bond, going by distances", "shortest_distances_Å": {"its O to an inhibitor's H": 2.72}, "height_of_its_Ru_above_the_undisturbed_layer's_highest_heavy_atom_Å": 3.8, "bader_charge_of_the_bound_molecule_e": 0.0, "binding_energy_eV": {"r²SCAN+rVV10": -0.49, "rev-vdW-DF2": -0.39, "optB88-vdW": -0.6, "spread": "0.21 eV (43%)"}, "vibrations": "estimated", "desorption": {"log10_rate_constant_per_second": {"r²SCAN+rVV10": ["at once", "at once", "at once"], "rev-vdW-DF2": ["at once", "at once", "at once"], "optB88-vdW": [12.1, "at once", "at once"]}}}, "fastest_reaction_by_r²SCAN+rVV10_at_250_C": {"equation": "[C₂H₃O₂]* + RuCpEt(CO)₂ → [C₂H₃O₂]Ru(C₅H₅)Et(CO)* + CO, where the inhibitor's group is in square brackets", "doubts": ["Its way in between the inhibitors wasn't followed all the way from the gas, and may have a higher point.", "Some of these results are doubtful; see the notes after them."], "sort": "an attack at a lone pair of the inhibitor's O", "lengths_at_its_top_Å": {"Ru–O, forming": 2.64}, "barrier_eV": {"rev-vdW-DF2": 3.12, "optB88-vdW": 3.03}, "reaction_energy_with_the_by_product_in_the_gas_eV": {"r²SCAN+rVV10": 2.19, "rev-vdW-DF2": 2.26, "optB88-vdW": 2.01, "spread": "0.25 eV (11%)"}, "desorption_barrier_of_the_by_product_eV": {"r²SCAN+rVV10": 0.13, "rev-vdW-DF2": 0.11, "optB88-vdW": 0.18, "spread": "0.07 eV (54%)"}, "vibrations": "estimated", "log10_prefactor_per_second_at_250_C": 12.2, "notes_on_the_results": {"doubts": ["Its saddle wasn't followed down to the reactants and the products."]}}, "log10_rate_of_the_fastest_reaction_per_site_per_second": {"rev-vdW-DF2": [-34.4, -28.2, -23.9], "optB88-vdW": [-30.9, -25.4, -21.6]}}, "SiO₂": {"note": "These take the layer as given, though r²SCAN+rVV10 doesn't show it to stay at 150 or 250 or 350 °C.", "cell": "1.45 nm², with 126 atoms in the slab and its layer, 1×1 k-points and a cutoff of 540 eV", "doubts": ["Some of these results are doubtful; see the notes after them."], "whole_molecule": {"held_by": "no bond or hydrogen bond, going by distances", "shortest_distances_Å": {"its H to an inhibitor's O": 2.45}, "height_of_its_Ru_above_the_undisturbed_layer's_highest_heavy_atom_Å": 0.8, "bader_charge_of_the_bound_molecule_e": 0.0, "binding_energy_eV": {"r²SCAN+rVV10": -0.73, "rev-vdW-DF2": -0.65, "optB88-vdW": -0.95, "HSE06-D3(BJ)": -0.75, "ωB97M-V": -0.79, "spread": "0.30 eV (41%)"}, "vibrations": "estimated", "desorption": {"log10_prefactor_per_second_at_250_C": 17.9, "log10_rate_constant_per_second": {"r²SCAN+rVV10": [10.5, 12.0, 12.9], "rev-vdW-DF2": [11.5, 12.7, "at once"], "optB88-vdW": [7.9, 9.9, 11.1], "HSE06-D3(BJ)": [10.3, 11.8, 12.7], "ωB97M-V": [9.9, 11.4, 12.5], "spread": [3.6, 2.8, null]}}}, "fastest_reaction_by_r²SCAN+rVV10_at_250_C": {"equation": "O–H* + RuCpEt(CO)₂ → O–RuEt(CO)₂* + CpH", "sort": "exchange of its C₅H₅ with the face's O–H", "lengths_at_its_top_Å": {"O–H, parting": 1.26, "H–C, forming": 1.39, "Ru–O, forming": 2.52}, "barrier_eV": {"r²SCAN+rVV10": 2.44, "rev-vdW-DF2": 2.54, "optB88-vdW": 2.47, "HSE06-D3(BJ)": 2.7, "ωB97M-V": 2.73, "spread": "0.29 eV (12%)"}, "reaction_energy_with_the_by_product_in_the_gas_eV": {"r²SCAN+rVV10": 0.89, "rev-vdW-DF2": 1.0, "optB88-vdW": 0.68, "HSE06-D3(BJ)": 1.0, "ωB97M-V": 1.02, "spread": "0.34 eV (38%)"}, "desorption_barrier_of_the_by_product_eV": {"r²SCAN+rVV10": 0.25, "rev-vdW-DF2": 0.11, "optB88-vdW": 0.24, "HSE06-D3(BJ)": 0.04, "ωB97M-V": 0.35, "spread": "0.31 eV (124%)"}, "vibrations": "estimated", "log10_prefactor_per_second_at_250_C": 12.0}, "log10_rate_of_the_fastest_reaction_per_site_per_second": {"r²SCAN+rVV10": [-21.8, -18.0, -15.3], "rev-vdW-DF2": [-22.8, -18.7, -15.8], "optB88-vdW": [-17.5, -14.4, -12.2], "HSE06-D3(BJ)": [-20.7, -16.9, -14.4], "ωB97M-V": [-16.7, -13.7, -11.6], "spread": [6.1, 5.0, 4.2]}, "other_reactions": [{"equation": "O–H* + RuCpEt(CO)₂ → O–Ru(C₅H₅)(CO)₂* + C₂H₆", "doubts": ["Its way in between the inhibitors wasn't followed all the way from the gas, and may have a higher point.", "Some of these results are doubtful; see the notes after them."], "r²SCAN+rVV10": {"reaction_energy_with_the_by_product_in_the_gas_eV": 0.73}, "notes_on_the_results": {"doubts": ["Its saddle wasn't followed down to the reactants and the products."]}}, {"equation": "RuCpEt(CO)₂ → Ru(C₅H₅)Et(CO)* + CO", "doubts": ["Some of these results are doubtful; see the notes after them."], "r²SCAN+rVV10": {"reaction_energy_with_the_by_product_in_the_gas_eV": 1.71}, "notes_on_the_results": {"doubts": ["Its saddle wasn't followed down to the reactants and the products."]}}, {"equation": "[C₂H₃O₂]* + RuCpEt(CO)₂ → [C₂H₃O₂]Ru(C₅H₅)Et(CO)* + CO, where the inhibitor's group is in square brackets", "doubts": ["Some of these results are doubtful; see the notes after them."], "r²SCAN+rVV10": {"reaction_energy_with_the_by_product_in_the_gas_eV": 1.28}, "notes_on_the_results": {"doubts": ["Its saddle wasn't followed down to the reactants and the products."]}}], "notes_on_the_results": {"doubts": ["D3's coefficients for Ru switch near these structures, by a step of about 0.11 eV for each such atom, so HSE06-D3(BJ)'s values are less sure."]}}}, "precursor_on_a_layer_with_one_molecule_missing": {"Ru(0001)": {"cell": "1.57 nm², with 177 atoms in the slab and its layer, 2×2 k-points and a cutoff of 540 eV", "whole_molecule": {"held_by": "no bond or hydrogen bond, going by distances", "shortest_distances_Å": {"its H to an inhibitor's H": 2.31}, "height_of_its_Ru_above_the_undisturbed_layer's_highest_heavy_atom_Å": 3.7, "bader_charge_of_the_bound_molecule_e": 0.0, "binding_energy_eV": {"r²SCAN+rVV10": -0.51, "rev-vdW-DF2": -0.43, "optB88-vdW": -0.64, "spread": "0.21 eV (41%)"}, "vibrations": "estimated", "desorption": {"log10_rate_constant_per_second": {"r²SCAN+rVV10": ["at once", "at once", "at once"], "rev-vdW-DF2": ["at once", "at once", "at once"], "optB88-vdW": [11.7, 12.9, "at once"]}}}, "fastest_reaction_by_r²SCAN+rVV10_at_250_C": {"equation": "RuCpEt(CO)₂ → C₉H₉O₂Ru* + H*, by C–H scission", "doubts": ["Some of these results are doubtful; see the notes after them."], "sort": "scission of one of its C–H bonds", "lengths_at_its_top_Å": {"C–H, parting": 1.96}, "barrier_eV": {"r²SCAN+rVV10": 1.19, "rev-vdW-DF2": 1.37, "optB88-vdW": 1.33, "spread": "0.18 eV (15%)"}, "top_eV": {"r²SCAN+rVV10": 0.68, "rev-vdW-DF2": 0.94, "optB88-vdW": 0.69, "spread": "0.26 eV (38%)"}, "reaction_energy_eV": {"r²SCAN+rVV10": 0.48, "rev-vdW-DF2": 0.77, "optB88-vdW": 0.47, "spread": "0.30 eV (63%)"}, "vibrations": "estimated", "log10_prefactor_per_second_at_250_C": 11.5, "notes_on_the_results": {"doubts": ["By r²SCAN+rVV10 at 250 °C its H could return within a second, so its rate holds only if that H is carried off.", "Its product has a RuC₉H₉O₂ with no bond to the face or the layer. Whether that would stay wasn't calculated.", "Other bonds changed too, or an inhibitor was pushed up, and the energies include that."]}}, "log10_rate_of_the_fastest_reaction_per_site_per_second": {"r²SCAN+rVV10": [-9.4, -8.1, -7.2], "rev-vdW-DF2": [-12.6, -10.7, -9.3], "optB88-vdW": [-9.6, -8.3, -7.3], "spread": [3.2, 2.6, 2.1]}}, "SiO₂": {"note": "These take the layer as given, though r²SCAN+rVV10 doesn't show it to stay at 150 or 250 or 350 °C.", "cell": "1.45 nm², with 121 atoms in the slab and its layer, 1×1 k-points and a cutoff of 540 eV", "doubts": ["Some of these results are doubtful; see the notes after them."], "whole_molecule": {"held_by": "no bond or hydrogen bond, going by distances", "shortest_distances_Å": {"its O to an inhibitor's C": 2.86}, "height_of_its_Ru_above_the_undisturbed_layer's_highest_heavy_atom_Å": -0.1, "bader_charge_of_the_bound_molecule_e": 0.0, "binding_energy_eV": {"r²SCAN+rVV10": -0.75, "rev-vdW-DF2": -0.62, "optB88-vdW": -0.91, "HSE06-D3(BJ)": -0.74, "ωB97M-V": -0.8, "spread": "0.29 eV (39%)"}, "vibrations": "estimated", "desorption": {"log10_prefactor_per_second_at_250_C": 17.9, "log10_rate_constant_per_second": {"r²SCAN+rVV10": [10.4, 11.8, 12.8], "rev-vdW-DF2": [11.9, "at once", "at once"], "optB88-vdW": [8.4, 10.2, 11.5], "HSE06-D3(BJ)": [10.5, 11.9, 12.9], "ωB97M-V": [9.7, 11.3, 12.4], "spread": [3.5, null, null]}}}, "fastest_reaction_by_r²SCAN+rVV10_at_250_C": {"equation": "O–H* + RuCpEt(CO)₂ → O–RuEt(CO)₂* + CpH", "sort": "exchange of its C₅H₅ with the face's O–H", "lengths_at_its_top_Å": {"O–H, parting": 1.18, "H–C, forming": 1.46, "Ru–O, forming": 2.2}, "barrier_eV": {"r²SCAN+rVV10": 1.54, "rev-vdW-DF2": 1.49, "optB88-vdW": 1.38, "HSE06-D3(BJ)": 1.59, "ωB97M-V": 1.93, "spread": "0.55 eV (36%)"}, "top_eV": {"r²SCAN+rVV10": 0.79, "rev-vdW-DF2": 0.88, "optB88-vdW": 0.47, "HSE06-D3(BJ)": 0.86, "ωB97M-V": 1.14, "spread": "0.67 eV (85%)"}, "reaction_energy_with_the_by_product_in_the_gas_eV": {"r²SCAN+rVV10": 1.06, "rev-vdW-DF2": 1.05, "optB88-vdW": 0.72, "HSE06-D3(BJ)": 1.03, "ωB97M-V": 1.25, "spread": "0.53 eV (50%)"}, "desorption_barrier_of_the_by_product_eV": {"r²SCAN+rVV10": 0.88, "rev-vdW-DF2": 0.78, "optB88-vdW": 0.92, "HSE06-D3(BJ)": 0.81, "ωB97M-V": 0.97, "spread": "0.19 eV (22%)"}, "vibrations": "calculated and estimated", "log10_prefactor_per_second_at_250_C": 12.3}, "log10_rate_of_the_fastest_reaction_per_site_per_second": {"r²SCAN+rVV10": [-10.6, -8.9, -7.7], "rev-vdW-DF2": [-11.6, -9.7, -8.4], "optB88-vdW": [-6.7, -5.7, -5.1], "HSE06-D3(BJ)": [-11.3, -9.5, -8.2], "ωB97M-V": [-11.2, -9.3, -8.0], "spread": [4.9, 4.0, 3.3]}, "other_reactions": [{"equation": "O–H* + RuCpEt(CO)₂ → O–Ru(C₅H₅)(CO)₂* + C₂H₆", "r²SCAN+rVV10": {"reaction_energy_with_the_by_product_in_the_gas_eV": -0.39}}, {"equation": "RuCpEt(CO)₂ → Ru(C₅H₅)Et(CO)* + CO", "doubts": ["Some of these results are doubtful; see the notes after them."], "r²SCAN+rVV10": {"reaction_energy_with_the_by_product_in_the_gas_eV": 1.58}, "notes_on_the_results": {"doubts": ["Its saddle wasn't followed down to the reactants and the products."]}}, {"equation": "[C₂H₃O₂]* + RuCpEt(CO)₂ → [C₂H₃O₂]Ru(C₅H₅)Et(CO)* + CO, where the inhibitor's group is in square brackets", "doubts": ["Some of these results are doubtful; see the notes after them."], "r²SCAN+rVV10": {"top_eV": 1.79, "reaction_energy_with_the_by_product_in_the_gas_eV": 1.37}, "notes_on_the_results": {"doubts": ["Its saddle wasn't followed down to the reactants and the products."]}}], "notes_on_the_results": {"doubts": ["D3's coefficients for Ru switch near these structures, by a step of about 0.10 eV for each such atom, so HSE06-D3(BJ)'s values are less sure."]}}}, "comparison": {"about": "These are calculated steps on ideal slabs, and no forecast of whether or where a film grows, even where the methods agree. A rule that we built on such steps called 22 of 50 published cases of selective deposition rightly (44%), where always saying “no selectivity” gets 25. What follows comes from the same states as the rates above. The precursor's uptake is how often an empty site gains it for at least a second. Where the bound molecule stays that long, every collision is assumed to count, less any that a calculated saddle before that state turns back. Otherwise it's the collisions times the chance of its likeliest reaction that leaves its central atom there. It has a range where a product can fall back or carry that atom off, or where the whole molecule, if it ignored its neighbours, would fill most sites but leaves within a second, as the further step that uses that state up takes a second or no time. Where r²SCAN+rVV10 has a by-product leave within that second, its calculated exit is the further step, and gives no range. By our own criterion the inhibitor stays where a lone molecule takes the layer's form within 100 s at 100 Pa, and then can't return to the gas within a second. A form that loses an H to a metal, or an acidic one to a bare metallic nitride's N or a metal's adsorbed O (whose hop to the metal is assumed), stays instead unless it's over 0.2 eV uphill in free energy, with that H adsorbed or gone as H₂ at 0.1 Pa, and always where we lack the H's energy. The layer is then taken to be complete, unless heat removes one of its molecules, or takes one over the top of a scission on a metal (other than a β hydrogen's), within a second, which may only thin it, and the precursor then has no rate. Nor has it where a form that wouldn't last crosses such a top, or loses one of two fragments other than H, sooner than it returns to the gas. Otherwise, where no form stays the surface is taken to be clean, though a few molecules may still break there, and where only another form does, whose layer wasn't calculated, the precursor has no rate. A layer is full by our own cut-off on what a further molecule gains, and a missing molecule's site is as it was before the inhibitor came. Further bonds, cross-links and reactions of a molecule's leftover ligands are left out, and only a few sorts of loss were searched. A form that has given off a by-product is assumed not to return, though on a hydroxylated oxide it might, by taking a neighbouring OH's proton.", "the_inhibitor's_fate": {"Ru(0001)": {"note": "These leave out a possible way of decomposing, which wasn't searched.", "r²SCAN+rVV10": ["stays", "stays", "stays"], "rev-vdW-DF2": ["stays", "stays", "stays"], "optB88-vdW": ["stays", "stays", "stays"]}, "SiO₂": {"r²SCAN+rVV10": ["is thinned by heat", "is thinned by heat", "is thinned by heat"], "rev-vdW-DF2": ["is thinned by heat", "is thinned by heat", "is thinned by heat"], "optB88-vdW": ["is thinned by heat", "is thinned by heat", "is thinned by heat"], "HSE06-D3(BJ)": ["stays", "is thinned by heat", "is thinned by heat"], "ωB97M-V": ["is thinned by heat", "is thinned by heat", "is thinned by heat"]}}, "log10_of_the_precursor's_uptake_on_Ru(0001)_over_that_on_SiO₂": {"without the inhibitor": {"r²SCAN+rVV10": [6.3, 6.1, 5.9], "rev-vdW-DF2": [6.7, 6.4, 6.2], "optB88-vdW": [3.1, 3.5, 3.8], "spread": [3.6, 2.9, 2.4]}}, "at_250_C": {"the inhibitor": "By r²SCAN+rVV10, on Ru(0001) the inhibitor stays, and on SiO₂ it is thinned by heat. On Ru(0001) the layer may decompose far sooner than calculated, by a scission that wasn't searched. On SiO₂ heat removes a better-held molecule of the layer in about 10^-3 s (C₂H₃O₂* + H* → AcOH, +1.6 eV), but that uses up the acidic H, and so only thins it. What that leaves can differ from the calculated gap. The film's own surface is like Ru(0001), so in this model further doses of the inhibitor would fare on the film as they do there.", "without the inhibitor": "By r²SCAN+rVV10, on Ru(0001) the precursor binds by 3.2 eV and stays, and is assumed to be taken up at every collision, which is an upper limit, as any barrier on its way in is left out. On SiO₂ the precursor is taken up by reacting (O–H* + RuCpEt(CO)₂ → O–Ru(C₅H₅)(CO)₂* + C₂H₆), at very roughly 10^-2 s⁻¹. On SiO₂ the top is approximate, so the rate is rough. Its calculated uptake is at least tenfold faster on Ru(0001) by all 3 methods. It's over 1 s⁻¹ on both by optB88-vdW."}}}